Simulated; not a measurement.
{"formula": "Sr3Si5", "space_group": "Fdd2", "property": "electric field gradients and quadrupole couplings", "method": {"name": "r²SCAN", "program": "dft", "known_error": "In our tests on 74 crystals, 83 quadrupole couplings of various elements lay typically 10% from the measured ones, and within 25% four times in five, though small ones can be far off."}, "notes": ["The gradients are for atoms at rest. Vzz is the tensor's principal value of largest size. A coupling is the size of eQVzz/h, for the isotope's tabulated quadrupole moment Q (Stone, IAEA, INDC(NDS)-0833, 2021). A site's number counts its element's sites in the structure's order."], "caution": "Some of these results are doubtful; see the notes after them.", "values": {"sites": {"Sr1": {"Vzz_1e21_V_per_m2": 3.74, "asymmetry": 0.76, "Vzz_axis": "at 67° to its shortest bond (to Si)", "isotope": "87Sr", "quadrupole_coupling_size_MHz": 27.6, "highest_NQR_line_MHz": 4.38}, "Sr2": {"Vzz_1e21_V_per_m2": 4.22, "asymmetry": 0.24, "Vzz_axis": "at 88° to its shortest bond (to Si)", "isotope": "87Sr", "quadrupole_coupling_size_MHz": 31.1, "highest_NQR_line_MHz": 5.17}, "Si1": {"Vzz_1e21_V_per_m2": 1.61, "asymmetry": 0.85}, "Si2": {"Vzz_1e21_V_per_m2": -3.31, "asymmetry": 0.97}, "Si3": {"Vzz_1e21_V_per_m2": -1.47, "asymmetry": 0.64}}}, "structure": {"cell": {"a": 6.149, "b": 18.677, "c": 14.27}, "sites": [["Sr", "8a", 0, 0, 0], ["Sr", "16b", 0.0311, 0.1699, 0.5061], ["Si", "8a", 0, 0, 0.5818], ["Si", "16b", 0.0307, 0.1585, 0.0829], ["Si", "16b", 0.0301, 0.1696, 0.9177]], "relaxed_in": "r²SCAN", "starting_structure": "a calculated one from the Alexandria database"}, "ground_state": {"method": "r²SCAN", "program": "dft", "energy_above_hull_meV_per_atom": 29, "magnetic_order": "none"}, "notes_on_the_results": {"notes": ["At Si1, Si2 and Si3, a coarser mesh of k-points may change the gradient by up to a quarter, or by 0.04 × 10²¹ V/m² where it is small.", "Where the asymmetry is near 1, Vzz's sign and axis say little.", "The remaining notes are on the crystal's structure and ground state.", "Another structure of this formula, one built by analogy with a form of Yb₃Si₅, in space group P-62m, lies 17 meV per atom below the crystal.", "The ground state's bands, in r²SCAN, touch or overlap only slightly, and that functional can close a real gap."]}, "run_times": {"this_property": ["r²SCAN single point with electric field gradients, 2 runs (16 atoms): 13 s (240 k-points) and 36 s (648 k-points) on 16 vCPUs (Intel Xeon)."]}}